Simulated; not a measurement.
{"formula": "MgCdTe2", "space_group": "Pmc2_1", "property": "point defect", "of": {"defect": "interstitial Te"}, "method": {"name": "r²SCAN+rVV10 supercell at one k-point, searched from several starting structures in PBEsol, corrected for its size, and set against HSE06's band edges", "program": "VASP 6.6.1, with our DFT code for the band edges and the permittivity, and pydefect 0.10.1 for the correction", "known_error": "This sort of defect wasn't checked systematically, but donors' levels deeper than 0.1 eV were 0.4 eV from measured ones on average, and anion vacancies' 0.6 eV; formation energies were 0.5 eV off for Schottky and Frenkel pairs, nearly all in halides, and a like calculation of neutral oxygen vacancies was 0.8 eV off."}, "notes": ["Charges from +4 to −2 were calculated, in a supercell of 48 atoms whose images lie 10.9 Å apart. There, at one mean-value k-point, away from Γ, VASP relaxed 23 defect structures with PBEsol, and then, with r²SCAN+rVV10, the best at each charge that the defect held. A relaxation stops, often at its first step in the second functional, once it is predicted to gain under 4 meV more in the first or 8 meV in the second, and that gain is counted. One that runs out of steps may have up to 50 meV left. The size correction (after Kumagai and Oba) uses a static permittivity of 8.3 to 8.8 by axis.", "The remaining notes are on the crystal's structure and ground state.", "The gap in r²SCAN+rVV10 is typically 20 to 30% too narrow, by our tests.", "With spin–orbit coupling a gap in r²SCAN+rVV10 is usually too narrow, so it needn't be nearer the real one than the gap without."], "caution": "Some of these results are doubtful; see the notes after them.", "values": {"host_band_gap_eV": 2.42, "stable_charges": [2, 1, 0, -2], "further_charges_may_be_stable": true, "transition_levels": [{"charges": "+2/+1", "above_valence_band_eV": 0.17, "below_conduction_band_eV": 2.25}, {"charges": "+1/0", "above_valence_band_eV": 0.48, "below_conduction_band_eV": 1.93}, {"charges": "0/-2", "above_valence_band_eV": 2.27, "below_conduction_band_eV": 0.14}], "formation_energy_with_fermi_level_at_valence_band_top_eV": {"+4": 1.88, "+3": 1.31, "+2": 0.9, "+1": 1.07, "0": 1.55, "-1": 3.88, "-2": 6.1}, "formation_energy_with_fermi_level_in_mid_gap_eV": 1.55, "growth_for_these_energies": {"favours_the_defect": "most", "chemical_potentials_from_elements_at_0_K_eV": {"Te": -0.09}, "in_equilibrium_with": ["solid CdTe from the Materials Project", "solid MgTe₂ from the Materials Project"]}, "opposite_growth": {"chemical_potentials_from_elements_at_0_K_eV": {"Te": -1.03}, "in_equilibrium_with": ["elemental Cd", "solid MgTe from the Materials Project"], "adds_to_formation_energy_eV": 0.94}, "unpaired_electrons": {"+2": 0, "+1": 1, "0": 0, "-2": 0}, "capture_of_a_carrier": {"charge_before": 1, "captures": "electron", "zero_phonon_line_eV": 1.93, "relaxation_energy_eV": 0.26, "mean_phonon_energy_meV": 19, "huang_rhys_factor": 14.0, "classical_barrier_to_nonradiative_capture_eV": 2.65, "emission_peak_if_radiative_eV": 1.67, "emission_width_at_300_K_eV": 0.28}}, "structure": {"cell": {"a": 4.588, "b": 7.908, "c": 7.498}, "sites": [["Mg", "2a", 0, 0.1665, 0], ["Cd", "2b", 0.5, 0.3332, 0.4986], ["Te", "2a", 0, 0.1639, 0.6283], ["Te", "2b", 0.5, 0.3293, 0.1211]], "relaxed_in": "r²SCAN+rVV10", "starting_structure": "a calculated one from the Alexandria database"}, "ground_state": {"method": "r²SCAN+rVV10", "program": "our DFT code", "energy_above_hull_meV_per_atom": 4, "magnetic_order": "none"}, "notes_on_the_results": {"notes": ["Aligned by the mean electrostatic potential, HSE06's valence-band top lies 0.25 eV below r²SCAN+rVV10's, and its conduction-band bottom 0.11 eV above r²SCAN+rVV10's, whose gap is 2.06 eV with the supercell's settings. These values leave out spin–orbit coupling, which narrows the ground state's gap by 0.25 eV. Unless it is said below, a deep level stays put while those edges move, so its depth changes by that edge's shift.", "The level (0/−2) takes more than one electron at once, but there the charge −1 lies 0.05 eV higher, so near that a negative U isn't shown.", "At a charge of −2, it has 4 Cd at 2.84 to 3.18 Å and 2 Mg at 2.93 to 2.96 Å, and one Te atom has moved 0.9 Å away from it. At a charge of 0, it has 2 Mg at 2.69 to 2.89 Å and 1 Te at 2.81 Å, and one Te atom has moved 1.4 Å away from it. At a charge of +1, with one unpaired electron and 63% of the atoms' spin on two Te, it has 1 Te at 2.75 Å, 2 Mg at 2.78 to 3.01 Å and 1 Cd at 3.20 Å, and one Te atom has moved 1.5 Å away from it. At a charge of +2, it has 1 Mg at 2.80 Å and 3 Te at 2.80 to 3.10 Å, and one Mg atom has moved 1.7 Å away from it.", "These energies put the crystal 4 meV per atom above its competing phases of other formulas, which is within the functional's error, so it is taken as level with them, which narrows the chemical potentials' range or fixes them. From its element at 0 K, whatever else that would form, it costs 0.09 eV less.", "At a charge of +1 the defect can capture an electron from the conduction-band bottom, which frees 1.93 eV. The atoms then move, by 7.3 amu^½ Å in mass-weighted distance, and give 0.26 eV to phonons, so the emission peaks at 1.67 eV. Of that relaxation, 0.07 eV is the correction for the cell's size, mostly for the ions' polarisation beyond it. The motion and its forces are only those within the cell. By the forces that set off that motion, the phonons' mean energy is 19 meV, and so the Huang–Rhys factor is 14. That makes the band 0.17 eV wide at half its height in the cold, and 0.28 eV at 300 K. The two states' parabolas cross 2.7 eV up, which is the classical barrier to capture without light. Any error in HSE06's gap passes into these energies. Stiff modes rule the phonons' mean energy, so the Huang–Rhys factor is a lower bound. In our tests in GaN, this method's emission peaks were 0.15 to 0.9 eV too low.", "That near the valence-band top, and at so high a charge, (+2/+1) may not lie in the gap at all, given the error of the correction for the cell's size. That near the conduction-band bottom, and at so high a charge, (0/−2) may not lie in the gap at all, given the error of the correction for the cell's size. Not every starting structure settled in the search for a distortion that traps a hole at a charge of −2, so a lower state at a charge of −1 may have been missed.", "These further numbers aren't settled. At a charge of −1 the search for a trapped hole found one that is bound by 2.27 eV, but without the hole that structure relaxes in PBEsol to 0.20 eV below the counted one at −2.", "At a charge of +4 and +3, where it isn't stable, the last carriers may be the band's own, which only so small a cell holds near the defect. The size correction reaches 3.4 eV, so the energy at a charge of +4 and +3 is less sure. The level (+2/+1) lies inside r²SCAN's own valence band, and would leave the gap if it moved with that edge to HSE06's. Each charge's spin was chosen in PBEsol, at a k-point that splits degenerate levels, so a higher one may be the true one. Only its likeliest places were calculated, so a lower one may have been missed. Only the nearest neighbours are listed, so longer bonds may be left out. HSE06 often makes so wide a gap too narrow, by a few tenths of an eV or, in the widest, by over 2 eV, so levels may lie further from one edge or both than is given, and one just inside the true gap may be missed. The edges' error also passes into the formation energies of charged states, and of those with a shallow or localised carrier.", "Another form of this crystal is 1 meV per atom lower, so this one may be unstable to a distortion that this supercell can't hold."]}, "run_times": {"this_property": ["Our DFT code, r²SCAN single point, 2 runs (8 atoms): 8 s (45 k-points) and 16 s (144 k-points) on 4 vCPUs (AMD EPYC).", "Our DFT code, r²SCAN single point with band energies, 3 runs (8 atoms): from 9 s (45 k-points, bands at 4 k-points) to 16 s (45 k-points, bands at 48 k-points) on 4 vCPUs (AMD EPYC), summing to 37 s.", "Our DFT code, HSE06 single point with band energies (8 atoms, 45 k-points, bands at 2 k-points): 67 s on 16 vCPUs (AMD EPYC).", "Our DFT code, r²SCAN DFPT Γ-point phonons, permittivity and Born charges with their ground state (8 atoms, 54 k-points, 128-point k-mesh for the density and further k-points of its own for the field's response): 78 s on 16 vCPUs (AMD EPYC).", "pydefect, finite-size charge corrections, 34 runs: 2 to 4 s each on 4 vCPUs, summing to 77 s.", "Its runs, timed or not, include those on the perfect crystal, and any on an element, but not those behind its hull of competing phases."]}}